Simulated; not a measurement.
{"formula": "Fe3Ir2Pd", "space_group": "P4/mmm", "property": "magnetic ground state among collinear orders", "method": {"name": "r²SCAN", "program": "dft", "known_error": "On metals of V to Ni other than oxides and halides in our tests, it told rightly whether a magnet has a net moment or is an antiferromagnet in 82 of 96, made strong magnets' net moments 14% too large on average, and gave moments to 13 of 22 that have no magnetic order. Its competing phases and elements may have used any of our builds. Put on one zero, their energies agreed within 0.13 meV per atom in nine of ten, but about one magnetic run in fifty ended in another state."}, "notes": ["The moments are spins alone, and a site's is that within a sphere whose radius is about 0.4 of its atom's shortest bond.", "A label such as Fe1 counts that element's sites, in the structure's order.", "The values with spin–orbit coupling rest on a further run, with no atom moved and the spins started along c. All the others leave it out.", "r²SCAN puts the magnetic metals Cr, Fe and Co too low in energy beside many of their compounds, so one that has been made can seem unstable, most of all where that element is among its competing phases.", "Plain r²SCAN's moments in the antiferromagnetic metals that we tested were about right where the measured ones are large, but 1 to 2 μB too high where those are about 2 μB or less. Plain r²SCAN also gives moments, small or large, to many metals that have no magnetic order."], "caution": "Some of these results are doubtful; see the notes after them.", "structure": {"cell": {"a": 2.803, "c": 10.303}, "sites": [["Fe", "1a", 0, 0, 0], ["Fe", "2g", 0, 0, 0.3255], ["Ir", "2h", 0.5, 0.5, 0.166], ["Pd", "1d", 0.5, 0.5, 0.5]], "relaxed_in": "r²SCAN", "starting_structure": "a calculated one from the Alexandria database"}, "values": {"magnetic_order": "antiferromagnetic", "kind_of_order_is_decided_in_this_method": true, "net_moment_μB_per_formula_unit": 0.0, "site_moments_μB": {"Fe1": [3.22, -3.22], "Fe2": [3.3, -3.3]}, "with_spin_orbit": {"sizes_of_spin_moments_μB": {"Fe": 3.26}}, "without_it_on_the_same_k_points": {"sizes_of_spin_moments_μB": {"Fe": 3.28}}, "list_of_orders": [{"order": "the ground state's order (spins opposed in all of the Fe1–Fe1 pairs at 2.86 Å, all of the Fe1–Fe2 pairs at 3.30 Å and all of the Fe2–Fe2 pairs at 3.53 Å)", "energy_meV_per_magnetic_atom": -152}, {"order": "spins opposed in half of the Fe1–Fe1 pairs at 2.86 Å, none of the Fe1–Fe2 pairs at 3.30 Å and none of the Fe2–Fe2 pairs at 3.53 Å", "energy_meV_per_magnetic_atom": -131}, {"order": "spins opposed in all of the Fe1–Fe1 pairs at 2.86 Å, all of the Fe1–Fe2 pairs at 3.30 Å and none of the Fe2–Fe2 pairs at 3.53 Å", "energy_meV_per_magnetic_atom": -93}, {"order": "parallel spins", "energy_meV_per_magnetic_atom": 0}]}, "ground_state": {"method": "r²SCAN", "program": "dft", "energy_above_hull_meV_per_atom": 2}, "notes_on_the_results": {"notes": ["By their coarse meshes of k-points, the list's energies can be several meV off.", "Spins are opposed in all of the Fe1–Fe1 pairs at 2.80 Å and in all of the Fe2–Fe2 pairs at 2.80 Å.", "This is the lowest state found from 15 collinear starts. The list's distances and energies, per Fe, are from rougher runs with fewer k-points, on the structure relaxed from parallel spins. With the two compared states relaxed and with the full k-points, this state lies 167 meV per Fe below parallel spins. The list leaves out further states, from −79 up."]}}